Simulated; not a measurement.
{"formula": "NbV4Mn5", "space_group": "P4/mmm", "property": "magnetocrystalline anisotropy and orbital moments", "method": {"name": "r²SCAN with spin–orbit coupling, in the projected form, by second variation, summed by tetrahedra", "program": "dft", "known_error": "On 20 ferromagnetic metals in our tests, given their measured structures and orders, it had the measured easy direction for 16 and the anisotropy constant within a factor of two for 10, but another order can reverse its sign. r²SCAN has no unique form for spins that can tilt. On 60 random magnets with small cells, in the DFT code but with smearing, older PAW data and coarser k-meshes, the spin–orbit part in its multicollinear form, which we trust less, differed from the projected form's by a median of 21%, and had the other sign for 6. In the projected form, second variation came within 10% of self-consistent runs for 56 of the 58 of those that had both."}, "notes": ["The anisotropy is for 0 K, and includes the dipolar energy. We haven't tested the orbital moments against measurements.", "The remaining notes are on the crystal's structure and ground state.", "r²SCAN can give a metal moments that are too large, or that the real one lacks, and can choose the wrong order.", "r²SCAN's large moments on V made several metals' volumes over 5% too large in our tests."], "structure": {"cell": {"a": 2.957, "c": 15.725}, "sites": [["Nb", "1a", 0, 0, 0], ["V", "2g", 0, 0, 0.213], ["V", "2g", 0, 0, 0.4046], ["Mn", "1d", 0.5, 0.5, 0.5], ["Mn", "2h", 0.5, 0.5, 0.1213], ["Mn", "2h", 0.5, 0.5, 0.3099]], "relaxed_in": "r²SCAN", "starting_structure": "a calculated one from the Alexandria database"}, "values": {"anisotropy_constant_MJ_per_m3": 0.4, "anisotropy_energy_meV_per_magnetic_atom": 0.038, "easy_axis": "c", "direction_is_clear_of_the_k_point_error": true, "orbital_moments_μB": {"spins along c": {"V1": -0.023, "V2": -0.024, "Mn1": 0.009, "Mn2": 0.004, "Mn3": 0.009}, "spins along a": {"V1": -0.023, "V2": -0.024, "Mn1": 0.01, "Mn2": 0.009, "Mn3": 0.009}}}, "ground_state": {"method": "r²SCAN", "program": "dft", "energy_above_hull_meV_per_atom": 8, "magnetic_order": "antiferromagnetic"}, "notes_on_the_results": {"notes": ["In the calculated order, spins are opposed in all of the Mn2–V1 pairs at 2.54 Å and in all of the Mn3–V2 pairs at 2.57 Å. An element's sites are numbered as they come in the structure. The real crystal's pattern can be another.", "Spin–orbit coupling is added to the collinear state by second variation. In r²SCAN the spin moments within atomic spheres are V1 ±1.98, V2 ±1.97, Mn1 ±2.62, Mn2 ±2.98, Mn3 ±2.67 μB. The magnetic atoms are taken to be those of V1, V2, Mn1, Mn2 and Mn3.", "The easy axis is c. Spins at right angles to it, along a, cost 0.0378 meV per magnetic atom more, so K = 0.396 MJ/m³, to within about 0.014 from the k-points and how they are summed.", "In meV per magnetic atom, the energy along a less that along c is made of +0.050 from spin–orbit coupling in second variation with smearing, +0.003 from removing the smearing and −0.015 from the dipolar fields between the atoms (without a sample's shape). Half the change in each element's spin–orbit energy is Nb +0.025, V +0.003, Mn +0.022. That splits what two elements cause together equally between them, and would add up to the first part if second order were exact.", "Orbital moments are means over a site's atoms, projected on orthogonalised (Löwdin) atomic orbitals, in second variation, and positive where parallel to the atom's spin.", "The dipolar part is summed over the spin density of the run without spin–orbit coupling. It leaves out each atom's field on itself, taking an atom to be all the points that lie nearest to it.", "In its projected form, r²SCAN sees the spin density only along the direction that is being tested, so a tilt of the spins away from that direction has no exchange field.", "The finest k-mesh has 1,296 points. The directions' energies are summed on it by tetrahedra, which have no smearing but converge more slowly with the k-mesh. The density, the spin and orbital moments and the elements' shares have a Gaussian smearing of 0.1 eV. The PAW data and the cutoff, of 528 eV, are the defaults of the DFT code."]}, "run_times": {"this_property": ["r²SCAN single point (20 atoms, 162 k-points, spin-polarised): 51 s on 8 vCPUs (Intel Xeon).", "NumPy and SciPy, dipolar sum over the spin density: 10 s on 8 vCPUs (Intel Xeon).", "r²SCAN single point with force-theorem magnetic anisotropy, continued from the converged state, 2 runs (20 atoms, 162 k-points, spin-polarised): 2.2 min and 7.3 min (1,296-point k-mesh for the non-self-consistent bands) on 8 vCPUs (Intel Xeon).", "Together these used 85 vCPU-minutes."]}}